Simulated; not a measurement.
{"formula": "Ga2Se3", "space_group": "Imm2", "property": "Seebeck coefficient against doping and temperature", "of": {"carriers": "electrons"}, "method": {"name": "Boltzmann equation at a constant relaxation time, on r²SCAN's bands with spin–orbit coupling and without rVV10", "program": "The DFT code and BoltzTraP2 26.3.1", "known_error": "In our only tests with gaps over 1 eV in r²SCAN, on three oxides and TiCoSb, whose gaps reach 2.2 eV, it fell short of all 14 measured coefficients, typically by a third."}, "notes": ["BoltzTraP2 interpolated the bands from 240 k-points that symmetry leaves distinct, and misses further points near the edges by about 1 meV.", "Each mass is that of one parabolic band with as many electrons and the same conductivity or Seebeck coefficient.", "The values without an axis are for grains of all orientations side by side.", "While one sign of carrier conducts, the coefficient depends on how the relaxation time changes with energy, and not on its length. The second set of values has scattering in proportion to the density of states, which in doped crystals missed measurements by more, nearly always falling short, and sometimes had the wrong sign.", "Doping only moves the Fermi level in the static crystal's bands, which is crude at 10²¹ per cm³. Phonon drag and polarons are left out, and whether the crystal can be so doped or so heated isn't calculated."], "caution": "Some of these results are doubtful; see the notes after them.", "structure": {"cell": {"a": 3.834, "b": 11.57, "c": 5.556}, "sites": [["Ga", "4d", 0, 0.1599, 0], ["Se", "2a", 0, 0, 0.2563], ["Se", "4d", 0, 0.3412, 0.2237]], "relaxed_in": "r²SCAN+rVV10", "starting_structure": "a calculated one from the Materials Project"}, "values": {"net_doping_per_cm3": [1e+18, 1e+19, 1e+20, 1e+21], "seebeck_coefficient_microvolt_per_K": {"300 K": [-268, -104, -62, null], "600 K": [-371, -192, -116, null], "900 K": [-464, -281, -166, null]}, "seebeck_coefficient_with_scattering_by_density_of_states_microvolt_per_K": {"300 K": [-216, -65, 35, null], "600 K": [-301, -120, 12, null], "900 K": [-359, -170, -21, null]}, "seebeck_coefficient_by_axis_microvolt_per_K": {"a": {"300 K": [-269, -106, -72, null], "600 K": [-376, -199, -131, null], "900 K": [-480, -299, -184, null]}, "b": {"300 K": [-267, -102, -45, null], "600 K": [-362, -181, -90, null], "900 K": [-443, -258, -139, null]}, "c": {"300 K": [-268, -104, -59, null], "600 K": [-369, -190, -109, null], "900 K": [-459, -275, -157, null]}}, "conductivity_over_relaxation_time_1e18_per_ohm_m_s": {"300 K": [0.16, 1.5, 11, null], "600 K": [0.14, 1.4, 10, null], "900 K": [0.12, 1.2, 9.4, null]}, "conductivity_over_relaxation_time_by_axis_1e18_per_ohm_m_s": {"a": {"300 K": [0.19, 1.8, 14, null], "600 K": [0.18, 1.7, 14, null], "900 K": [0.16, 1.6, 14, null]}, "b": {"300 K": [0.12, 1.1, 6.7, null], "600 K": [0.11, 1.0, 6.2, null], "900 K": [0.086, 0.81, 5.5, null]}, "c": {"300 K": [0.16, 1.5, 10, null], "600 K": [0.14, 1.4, 9.9, null], "900 K": [0.12, 1.2, 9.0, null]}}, "undoped_seebeck_coefficient_microvolt_per_K": {"600 K": -580, "900 K": -394}, "undoped_seebeck_coefficient_with_scattering_by_density_of_states_microvolt_per_K": {"600 K": -914, "900 K": -605}, "undoped_seebeck_coefficient_by_axis_microvolt_per_K": {"a": {"600 K": -296, "900 K": -192}, "b": {"600 K": -904, "900 K": -646}, "c": {"600 K": -815, "900 K": -585}}, "undoped_conductivity_over_relaxation_time_1e18_per_ohm_m_s": {"600 K": 0.00011, "900 K": 0.0072}, "undoped_conductivity_over_relaxation_time_by_axis_1e18_per_ohm_m_s": {"a": {"600 K": 0.00016, "900 K": 0.011}, "b": {"600 K": 7.1e-05, "900 K": 0.0042}, "c": {"600 K": 9.9e-05, "900 K": 0.0062}}, "undoped_carriers_of_each_sign_per_cm3": {"600 K": 630000000000000.0, "900 K": 4.7e+16}, "fermi_level_above_the_conduction_band_bottom_eV": {"300 K": [-0.01, 0.09, 0.32, null], "600 K": [-0.09, 0.06, 0.28, null], "900 K": [-0.2, -0.01, 0.24, null]}, "conductivity_mass_in_electron_masses": {"300 K": [0.18, 0.19, 0.27, null], "600 K": [0.2, 0.21, 0.28, null], "900 K": [0.23, 0.24, 0.3, null]}, "seebeck_mass_in_electron_masses": {"300 K": [0.17, 0.18, 0.45, null], "600 K": [0.19, 0.21, 0.46, null], "900 K": [0.27, 0.29, 0.51, null]}, "highest_power_factor_over_relaxation_time_1e10_W_per_m_K2_s": {"300 K": 6.9, "600 K": 21, "900 K": 43}, "doping_at_that_power_factor_per_cm3": {"300 K": 2e+20, "600 K": 3e+20, "900 K": 6e+20}, "seebeck_coefficient_at_that_power_factor_microvolt_per_K": {"300 K": -56, "600 K": -87, "900 K": -102}, "with_a_coefficient_of_at_least_100_microvolt_per_K": {"highest_power_factor_over_relaxation_time_1e10_W_per_m_K2_s": {"300 K": 1.7, "600 K": 20}, "doping_at_that_power_factor_per_cm3": {"300 K": 6e+18, "600 K": 2e+20}, "seebeck_coefficient_at_that_power_factor_microvolt_per_K": {"300 K": -131, "600 K": -101}}, "gap_of_these_bands_eV": 1.1}, "ground_state": {"method": "r²SCAN+rVV10", "program": "dft", "energy_above_hull_meV_per_atom": 7, "magnetic_order": "none"}, "notes_on_the_results": {"notes": ["The bands have a gap of 1.10 eV, against a gap of 1.10 eV without spin–orbit coupling.", "Within 0.3 eV of their bottom, the conduction bands have minima at Γ (one valley) and at a point near k = (0, 1, 0.35) (2 valleys, 0.29 eV higher). Here k is in the reciprocal axes of the conventional cell. Valleys with a barrier of under 15 meV between them count as one.", "The undoped values hang on the gap, and the coefficient above all on the assumption that electrons and holes have the same relaxation time. At 600 and 900 K they hold only for a perfect crystal, since a real one's defects can outnumber so few carriers. At 600 K the coefficient can be tens of μV/K off, since the sums count no state over 18 kT from the Fermi level. At 300 K the gap is too wide for the sums to give them.", "A null Seebeck coefficient at one doping is where the Fermi level would lie over 0.5 eV beyond the gap, which wasn't calculated.", "The highest power factor is sought among the dopings of 10¹⁷ to 10²¹ per cm³ that give the coefficient the carriers' own sign, and leave the Fermi level within 0.5 eV of the gap. At 900 K it is still rising at one of those limits. At 300 and 600 K its coefficient is under 100 μV/K in size, so the carriers' own conduction of heat would leave a poor thermoelectric.", "The remaining notes are on the crystal's structure and ground state.", "The crystal lies 7 meV per atom above another structure of this formula, a measured one (COD 2020137) in space group Cc.", "At its size, the gap in r²SCAN+rVV10 is typically 20 to 40% too narrow, by our tests, and can be under half the real one."]}, "run_times": {"this_property": ["r²SCAN single point, 2 runs (5 atoms): 5 s (64 k-points) and 13 s (320 k-points) on 4 vCPUs (AMD EPYC).", "r²SCAN single point with band energies, 2 runs (5 atoms, 64 k-points): 7 s (bands at 8 k-points) and 10 s (bands at 96 k-points) on 4 vCPUs (AMD EPYC).", "r²SCAN+SOC single point with band energies, 3 runs (5 atoms, 64 k-points): from 11 s (bands at 65 k-points) to 17 s (bands at 107 k-points) on 16 vCPUs (AMD EPYC), summing to 42 s.", "r²SCAN+SOC single point with band energies (5 atoms, 64 k-points, bands at 13 k-points): 16 s on 4 vCPUs (AMD EPYC).", "BoltzTraP2, band interpolation and Boltzmann transport (5 atoms, 12 bands, 240 irreducible k-points): 25 s on 4 vCPUs (AMD EPYC).", "BoltzTraP2, band interpolation and search for valleys (5 atoms, 12 bands, 240 irreducible k-points): 13 s on 4 vCPUs (AMD EPYC).", "Together these used 17 vCPU-minutes."]}}